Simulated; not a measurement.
{"formula": "ZrS2", "space_group": "P6_3mc", "property": "point defect", "of": {"defect": "Hf on Zr's site"}, "method": {"name": "HSE06 supercell at one k-point, with the atoms held where r²SCAN+rVV10 left them after a search in PBEsol, and corrected for its size", "program": "VASP 6.6.1, with our DFT code for the band gap and the permittivities, and pydefect 0.10.1 for the correction"}, "notes": ["Charges from +2 to −2 were calculated, in a supercell of 54 atoms whose images lie 11.0 Å apart. There, at one mean-value k-point, away from Γ, VASP relaxed 15 defect structures with PBEsol, and then, with r²SCAN+rVV10, the best at each charge that the defect held. A relaxation stops, often at its first step in the second functional, once it is predicted to gain under 4 meV more in the first or 8 meV in the second, and that gain is counted. One that runs out of steps may have up to 50 meV left. The size correction (after Kumagai and Oba) uses a static permittivity of 5 to 43 by axis.", "VASP then ran HSE06 on one of the defect's structures and on the perfect cell, with the atoms held. Those are the states that were stable in r²SCAN or might become so, with any other spin that lay lowest in PBEsol but that neither of the two could hold, and the hybrid hasn't tested any other charge. The valence-band top is the perfect cell's highest level, moved by r²SCAN's step from its k-point to the true top, and the gap of 1.8 eV is HSE06's by our DFT code.", "Where Hf has a partly filled d or f shell, its levels are less sure, since its structures and spins come from semilocal functionals, and a hybrid too can misplace such a shell.", "An electron that might trap itself beside it wasn't sought. Only the nearest neighbours are listed, so longer bonds may be left out.", "The remaining notes are on the crystal's structure and ground state.", "The gap in r²SCAN+rVV10 is typically 20 to 30% too narrow, by our tests."], "values": {"host_band_gap_eV": 1.78, "stable_charges": [0], "transition_levels": []}, "structure": {"cell": {"a": 3.677, "c": 11.854}, "sites": [["Zr", "2b", "1/3", "2/3", 0], ["S", "2a", 0, 0, 0.1216], ["S", "2b", "1/3", "2/3", 0.3785]], "relaxed_in": "r²SCAN+rVV10", "starting_structure": "a calculated one from the Open Quantum Materials Database"}, "ground_state": {"method": "r²SCAN+rVV10", "program": "our DFT code", "energy_above_hull_meV_per_atom": 0, "magnetic_order": "none"}, "notes_on_the_results": {"notes": ["The defect is neutral at every Fermi level, with no level found in the gap. No positive state was found to be stable in the gap. No negative state was found to be stable in the gap.", "Counting from the valence-band top, the study from r²SCAN+rVV10's energies, in the same gap, has no level in the gap.", "At a charge of 0, it has 6 S at 2.54 Å, where Zr had 6 S at 2.57 Å."], "on_the_method": {"known_error": "This sort of defect wasn't checked systematically, but donors' levels deeper than 0.1 eV were 0.3 eV from measured ones on average, and anion vacancies' 0.5 eV."}}, "run_times": {"this_property": ["Our DFT code, r²SCAN single point, 2 runs (6 atoms): 6 s (72 k-points) and 8 s (400 k-points) on 4 vCPUs (AMD EPYC).", "Our DFT code, r²SCAN single point with band energies, 4 runs (6 atoms): from 6 s (72 k-points, bands at 24 k-points) to 9 s (72 k-points, bands at 64 k-points) on 4 vCPUs (AMD EPYC), summing to 30 s.", "Our DFT code, HSE06 single point with band energies (6 atoms, 192 k-points, bands at 1 k-point): 22 s on 16 vCPUs (AMD EPYC).", "Our DFT code, r²SCAN DFPT Γ-point phonons, permittivity and Born charges with their ground state (6 atoms, 192 k-points, 576-point k-mesh for the density and further k-points of its own for the field's response): 22 s on 16 vCPUs (AMD EPYC).", "pydefect, finite-size charge corrections, 15 runs: 2 to 4 s each on 4 vCPUs (AMD EPYC), summing to 40 s.", "Its runs, timed or not, include those on the perfect crystal, and the semilocal search for the defect's structures."]}}